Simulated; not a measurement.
{"formula": "BaCaLa", "space_group": "P4/nmm", "property": "electric field gradients and quadrupole couplings", "method": {"name": "r²SCAN", "program": "dft", "known_error": "In our tests on 74 crystals, none a known magnet or with a U, 83 quadrupole couplings lay typically 10% from the measured ones, but small ones can be far off, and in four salts with nearly degenerate d orbitals Fe's Mössbauer splittings were mostly 1.6 to 3 times too large."}, "notes": ["The gradients are for atoms at rest. Vzz is the tensor's principal value of largest size. A coupling is the size of eQVzz/h, for the isotope's tabulated quadrupole moment Q (Stone, IAEA, INDC(NDS)-0833, 2021)."], "caution": "Some of these results are doubtful; see the notes after them.", "structure": {"origin_choice": 2, "cell": {"a": 4.05, "c": 17.767}, "sites": [["Ba", "2c", 0.25, 0.25, 0.1038], ["Ca", "2c", 0.25, 0.25, 0.7179], ["La", "2c", 0.25, 0.25, 0.4338]], "relaxed_in": "r²SCAN", "starting_structure": "a calculated one from the Alexandria database"}, "values": {"sites": {"Ba": {"Vzz_1e21_V_per_m2": -5.53, "asymmetry": 0.07, "isotope": "137Ba", "quadrupole_coupling_size_MHz": 31.6, "highest_NQR_line_MHz": 15.8}, "Ca": {"Vzz_1e21_V_per_m2": -0.34, "asymmetry": 0.06, "isotope": "43Ca", "quadrupole_coupling_size_MHz": 0.34, "highest_NQR_line_MHz": 0.073}, "La": {"Vzz_1e21_V_per_m2": 3.83, "asymmetry": 0.07, "Vzz_axis": "along c", "isotope": "139La", "quadrupole_coupling_size_MHz": 19.1, "highest_NQR_line_MHz": 4.08}}}, "ground_state": {"method": "r²SCAN", "program": "dft", "energy_above_hull_meV_per_atom": 34, "magnetic_order": "antiferromagnetic"}, "notes_on_the_results": {"notes": ["The run for the nuclei lost most of the crystal's weak moments, so its values aren't those of the magnetic state.", "At Ba and Ca, a coarser mesh of k-points may change the gradient by up to a quarter, or by 0.04 × 10²¹ V/m² where it is small.", "The remaining notes are on the crystal's structure and ground state.", "The crystal's relaxation began in space group Pmmn with 6 atoms in the primitive cell, and ended within 0.03 Å of the higher symmetry of space group P4/nmm.", "DFT often gives a metal weak moments that the real one lacks, so this one's may not be real."]}, "run_times": {"this_property": ["r²SCAN single point with electric field gradients, 2 runs (12 atoms, spin-polarised): 3.1 min (144 k-points) and 5.4 min (338 k-points) on 16 vCPUs (AMD EPYC)."]}}